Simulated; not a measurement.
{"formula": "AuGaTe4", "space_group": "C2/m", "property": "orbital make-up of the electronic states", "method": {"name": "r²SCAN+rVV10, with Löwdin's projections of the states", "program": "our DFT code", "known_error": "In our tests on 61 crystals, our DFT code and VASP agreed within 0.05 eV on a centre and 1 point on a share nine times in ten, but another choice of orbitals often changes a share by 10 to 60% of itself, and typically moves a centre by 0.1 eV, or by 0.3 for an early metal's d and 0.7 for a metal's p."}, "notes": ["Our DFT code projects the states on free atoms' orbitals, made orthogonal by Löwdin's method, and our own script averages over energy, so counts and shares are approximate.", "A shell's centre is the mean energy of the middle 80% of its filled states, over all its element's atoms, and its marks are the means around their 10% and 90% points. Its count includes its share of the bonds, so a formally empty shell has one too.", "Energies are from the Fermi level, and states are counted down to −12 eV, or −17 for Ga 4s, Ga 4p, Te 5s and Te 5p. A shell may have gaps between its marks, so its centre is a mean and needn't be a level. Weight in a distant band can pull a mark far out, and the centre too.", "Densities of states are of both spins, and are converged to about 5%, except beside narrow peaks and in dips. Those at the Fermi level are averaged over about 0.1 eV, so beside a steep edge they take in its tail.", "The rest of the states lies in shells that aren't named, such as most elements' outer s, or in no orbital, as between the atoms. Most metals' empty p shells aren't projected on, so their neighbours' counts and shares take in part of that weight.", "These states are calculated without spin–orbit coupling, which would split Au 5d and Te 5p."], "structure": {"cell": {"a": 12.913, "b": 4.109, "c": 7.147, "beta": 122.32}, "sites": [["Au", "2a", 0, 0, 0], ["Ga", "2d", 0, 0.5, 0.5], ["Te", "4i", 0.1306, 0, 0.443], ["Te", "4i", 0.3457, 0, 0.0312]], "relaxed_in": "r²SCAN+rVV10", "starting_structure": "a calculated one from the Alexandria database"}, "values": {"filled_shells": {"Au 5d": {"electrons_per_atom": 9.5, "centre_eV": -4.97, "lower_mark_eV": -6.0, "upper_mark_eV": -3.3}, "Ga 4s": {"electrons_per_atom": 1.2, "centre_eV": -6.74, "lower_mark_eV": -12.1, "upper_mark_eV": -3.0}, "Ga 4p": {"electrons_per_atom": 2.0, "centre_eV": null, "lower_mark_eV": null, "upper_mark_eV": -1.4}, "Te 5s": {"electrons_per_atom": 1.8, "centre_eV": -11.42, "lower_mark_eV": -13.0, "upper_mark_eV": -6.2}, "Te 5p": {"electrons_per_atom": 4.1, "centre_eV": -3.2, "lower_mark_eV": -6.3, "upper_mark_eV": -0.7}}, "states_at_the_fermi_level_per_eV_per_atom": 0.35, "mean_states_per_eV_per_atom_in_ranges_from_the_fermi_level": {"−1.5 to 0 eV": 0.51, "−0.3 to 0 eV": 0.39, "0 to 0.3 eV": 0.37, "0 to 1.5 eV": 0.44}, "shares_at_the_fermi_level_percent": {"Te 5p": 83, "Au 5d": 4, "Ga 4p": 3, "Te 5s": 3, "Ga 4s": 2, "the rest": 5}, "states_at_the_fermi_level_per_eV_per_atom_of_its_element": {"Au 5d": 0.093, "Ga 4s": 0.033, "Ga 4p": 0.069, "Te 5s": 0.015, "Te 5p": 0.43}}, "ground_state": {"method": "r²SCAN+rVV10", "program": "our DFT code", "energy_above_hull_meV_per_atom": 86, "magnetic_order": "none"}, "notes_on_the_results": {"notes": ["Part of Ga 4p lies far down, among the s bands, which pull its lower mark down to −12.3 eV, and can pull its centre too, which comes out at −5.38 eV, so neither is given as a value.", "Within 1.5 eV of the Fermi level the density of states, per eV and atom and averaged over about 0.1 eV, is highest (0.65) at −1.30 eV. Within 1.5 eV of the Fermi level it is lowest (0.35) at +0.05 eV."]}, "run_times": {"this_property": ["Our DFT code, r²SCAN+rVV10 single point with density of states (6 atoms, 10×10×10 k-mesh, 18×18×18 k-mesh for the density of states): 2.0 min on 16 vCPUs (Intel Xeon)."]}}